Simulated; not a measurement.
{"formula": "YMg", "space_group": "Pm-3m", "property": "plasma frequency and Fermi velocity", "method": {"name": "r²SCAN", "program": "The DFT code and BoltzTraP2 26.3.1", "known_error": "In our tests on 28 metals, its plasma frequencies missed the measured ones by 13% in the median and were mostly too high, most of all in the magnets Fe and FeSn, at 1.7 and 2.6 times the measured."}, "notes": ["BoltzTraP2 interpolated the bands from 819 irreducible k-points. The sums over the Fermi surface are at 300 K, without spin–orbit coupling. The plasma frequency is Drude's, unscreened. All electrons are taken to have one mean free path λ, which isn't calculated. Correlations that make electrons heavier are left out."], "values": {"plasma_frequency_eV": 4.2, "rms_fermi_velocity_1e5_m_per_s": 3.99, "resistivity_times_mean_free_path_1e-16_ohm_m2": 11.9}, "structure": {"cell": {"a": 3.815}, "sites": [["Y", "1a", 0, 0, 0], ["Mg", "1b", 0.5, 0.5, 0.5]], "relaxed_in": "r²SCAN", "starting_structure": "a measured one from the Crystallography Open Database"}, "ground_state": {"method": "r²SCAN", "program": "dft", "energy_above_hull_meV_per_atom": 0, "magnetic_order": "none"}, "run_times": {"this_property": ["r²SCAN single point with band energies, 7 runs (2 atoms, 864 k-points): from 2 s (bands at 60 k-points) to 8 s (bands at 819 k-points) on 4 vCPUs, summing to 31 s.", "BoltzTraP2, band interpolation and Boltzmann transport, 4 runs (2 atoms, 3 bands): from 4 s (60 irreducible k-points) to 11 s (819 irreducible k-points) on 4 vCPUs (Intel Xeon), summing to 25 s.", "Together these used 3.7 vCPU-minutes."]}}